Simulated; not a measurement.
{"formula": "Na3Pm2BiTe6", "space_group": "C2/m", "property": "band gap", "method": {"name": "HSE06, without phonons or spin–orbit coupling, but for the values that name the coupling", "program": "Our DFT code (and our DFT code for the ground state's spin–orbit coupling)", "known_error": "In our tests on 56 compounds of Tl, Pb or Bi, HSE06 without spin–orbit coupling missed the measured gap by 0.5 eV on average, and was usually too wide."}, "notes": ["HSE06's band edges were sought on its k-mesh, at points where the ground state's bands lie at or near their edges, and where its own levels pointed to a narrower gap. So a place that symmetry doesn't fix is usually taken from those bands, and is only rough.", "Real 4f levels can lie within the gap, and absorb light below it.", "In our tests on 16 gaps under 4 eV, HSE06 with the coupling was 0.2 eV narrower than measured on average, and it can be 1 eV narrower in an ionic crystal.", "Coordinates of k are in the reciprocal axes of the conventional cell.", "The remaining notes are on the crystal's structure and ground state.", "Pm is calculated as trivalent, with its 4f electrons held in the core, so their moment and levels are left out. Its PAW file is pslibrary's, regenerated with an added f projector that was set by agreement with VASP."], "structure": {"cell": {"a": 7.774, "b": 13.459, "c": 7.875, "beta": 109.16}, "sites": [["Na", "2a", 0, 0, 0], ["Na", "4g", 0, 0.336, 0], ["Pm", "4h", 0, 0.167, 0.5], ["Bi", "2d", 0, 0.5, 0.5], ["Te", "4i", 0.2483, 0, 0.7397], ["Te", "8j", 0.2462, 0.3344, 0.7416]], "relaxed_in": "r²SCAN+rVV10", "starting_structure": "a calculated one from the Alexandria database"}, "values": {"band_gap_eV": 2.38, "gap_type": "indirect", "valence_top_at": "near k = (0.09, 0, −0.1)", "conduction_bottom_at": "zone-boundary point k = (0, 1, 0)", "least_direct_gap_eV": 2.53, "least_direct_gap_at": "zone-boundary point k = (0, 1, 0)", "band_gap_with_spin_orbit_eV": 1.8, "least_direct_gap_with_spin_orbit_eV": 1.84}, "ground_state": {"method": "r²SCAN+rVV10", "program": "Our DFT code, and our DFT code for spin–orbit coupling", "energy_above_hull_meV_per_atom": 6, "band_gap_eV": 2.02, "band_gap_with_spin_orbit_eV": 1.44, "magnetic_order_without_4f_moments": "none"}, "notes_on_the_results": {"notes": ["The gap with spin–orbit coupling is HSE06's, less the 0.58 eV that the coupling takes from the gap in r²SCAN+rVV10 on this structure. That is only an estimate. The least direct gap with it is estimated in the same way. HSE06 itself wasn't run with the coupling, which the build that ran it can't add with 4f electrons in the core.", "The remaining notes are on the crystal's structure and ground state.", "The earlier builds can't add it with PAW files that hold 4f electrons in the core. The two runs' gaps are 1.45 eV with the coupling and 2.02 eV without it, and the gap that is given adds that change to the ground state's own."]}, "run_times": {"this_property": ["Our DFT code, HSE06 single point with band energies (12 atoms, 3×3×3 k-mesh, bands at 9 k-points): 4.0 min on 16 vCPUs (Intel Xeon)."]}}